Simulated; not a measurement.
{"formula": "Y5Pb3", "space_group": "P6_3/mcm", "property": "relaxed structure and ground state", "method": {"name": "PBE0", "program": "dft", "in_general": "The crystal is relaxed with density functional theory in a plane-wave PAW code, using PBE0, a hybrid functional with a quarter of exact exchange, with spin. DFT starts from a learned potential's guess (PET-MAD or PET-OMat) where that lies near the starting structure, and from the starting structure too where the guess goes far. A few collinear magnetic orders are tried wherever a moment survives, and the relaxation keeps the starting symmetry unless such an order lowers it. All this is at 0 K, for perfectly ordered crystals, without zero-point energy, spin–orbit coupling, a Hubbard U or long-range dispersion forces. Here r²SCAN relaxes each crystal first and searches its magnetic orders. PBE0 then relaxes it again on a coarser k-mesh, and its energy is corrected to the usual mesh by the change that r²SCAN shows between the two. In HSE06, where we tested it, that leaves an error of about 2 meV per atom in an insulator, and up to 20 in a metal. Where both functionals give a crystal no moments and a gap of over 0.15 eV, and r²SCAN shows that the coarser mesh displaces its structure, that is corrected in the same way."}, "notes": ["PBE0 began from r²SCAN's result, and ran on a coarser k-mesh. Its energy is corrected to the usual mesh by the change that r²SCAN shows between the two, which in a metal leaves it uncertain by 5 to 20 meV per atom."], "values": {"volume_Å3_per_atom": 29.24, "density_g_per_cm3": 7.57, "formation_energy_eV_per_atom": -0.752, "band_gap_eV": 0.0, "magnetic_order": "none"}, "structure": {"cell": {"a": 9.016, "c": 6.646}, "sites": [["Y", "4d", "1/3", "2/3", 0], ["Y", "6g", 0.2387, 0, 0.25], ["Pb", "6g", 0.6066, 0, 0.25]], "relaxed_in": "PBE0", "starting_structure": "a calculated one from the Materials Project", "before_relaxation": {"space_group": "P6_3/mcm", "cell": {"a": 9.034, "c": 6.658}, "sites": [["Y", "4d", "1/3", "2/3", 0], ["Y", "6g", 0.2389, 0, 0.25], ["Pb", "6g", 0.6065, 0, 0.25]]}}, "notes_on_the_results": {"notes": ["Relaxed Y₅Pb₃: space group P6_3/mcm, 16 atoms in the primitive cell, 29.24 Å³ per atom, 7.57 g/cm³", "Neighbours: Y1 has 6 Pb at 3.23 Å and 8 Y (2 at 3.32 and 6 at 3.88 Å). Y2 has 5 Pb (2 at 3.09, 1 at 3.32 and 2 at 3.60 Å) and 10 Y (2 at 3.73, 4 at 3.88 and 4 at 3.96 Å). Pb has 9 Y at 3.09 to 3.60 Å. The shortest Pb–Pb distance is 3.84 Å.", "Formation energy: −0.752 eV per atom, from hcp Y (space group P6_3/mmc, ferromagnetic in the lowest state that our search found in PBE0, unlike the real metal) and fcc Pb (space group Fm-3m).", "Magnetism: no moments. r²SCAN gives moments, which didn't survive in PBE0. Weak ones can be lost as a run starts, so that isn't certain.", "r²SCAN had relaxed the crystal to 29.42 Å³ per atom.", "Band gap (PBE0): none, so it is a metal."]}, "run_times": {"this_calculation": ["r²SCAN single point, 9 runs (16 atoms): from 7 s (36 k-points) to 3.4 min (96 k-points, spin-polarised, light settings) on 4 vCPUs, summing to 9.9 min.", "r²SCAN single point, 5 runs: from 7 s (16 atoms, 288 k-points) to 1.7 min (32 atoms, 48 k-points, spin-polarised, light settings) on 16 vCPUs, summing to 3.4 min.", "r²SCAN relaxation (16 atoms, 96 k-points, 4 steps): 12 s on 16 vCPUs (Intel Xeon).", "PBE0 single point, 3 runs (16 atoms, 36 k-points): from 2.6 min to 14 min (spin-polarised) on 16 vCPUs, summing to 22 min.", "PBE0 relaxation (16 atoms, 36 k-points, 4 steps): 5.2 min on 16 vCPUs (AMD EPYC).", "Together these used 8.9 vCPU-hours."]}}